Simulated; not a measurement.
{"formula": "La8RhAg2", "space_group": "C2/m", "property": "Bader charges", "method": {"name": "r²SCAN, with Bader's analysis of the density", "program": "our DFT code", "known_error": "In our tests on over 100 crystals, our DFT code's and VASP's mean charges of an element differed by 0.01 e in the median, and by about 0.3 e at most, in perchlorates, where our DFT code's match a calculation with all the electrons."}, "notes": ["Sites are numbered by element in the order of the structure's list, and are given only where an element's atoms differ by 0.05 e or more.", "A Bader charge is not an oxidation state: in a salt it's usually smaller, and in an alloy it also counts how the atoms share the space.", "Our own script averages the atoms' charges, and gives any maximum of the density on a bond between two like atoms of a non-metal or metalloid to those atoms.", "Electrons between the atoms, as in an electride, count as an atom's unless the density has a maximum there."], "values": {"mean_charges_e": {"La": 0.69, "Rh": -2.04, "Ag": -1.73}, "charges_of_unlike_sites_e": {"La1": 0.28, "La2": 0.98, "La3": 0.65, "La4": 0.84}, "mean_basin_volumes_Å3": {"La": 30.5, "Rh": 32.7, "Ag": 35.3}}, "structure": {"cell": {"a": 18.448, "b": 5.076, "c": 7.426, "beta": 93.56}, "sites": [["La", "4i", 0.0904, 0, 0.4641], ["La", "4i", 0.1477, 0, 0.9899], ["La", "4i", 0.2893, 0, 0.6673], ["La", "4i", 0.4861, 0, 0.2265], ["Rh", "2a", 0, 0, 0], ["Ag", "4i", 0.3121, 0, 0.255]], "relaxed_in": "r²SCAN", "starting_structure": "a calculated one from the Alexandria database"}, "ground_state": {"method": "r²SCAN", "program": "our DFT code", "energy_above_hull_meV_per_atom": 36, "magnetic_order": "none"}, "run_times": {"this_property": ["Our DFT code, r²SCAN single point with Bader charges (11 atoms, 288 k-points): 25 s on 16 vCPUs (AMD EPYC)."]}}